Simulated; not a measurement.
{"formula": "Ca3Pt9B2As", "space_group": "P-3m1", "property": "Bader charges", "method": {"name": "r²SCAN, with Bader's analysis of the density", "program": "our DFT code", "known_error": "In our tests on over 100 crystals, our DFT code's and VASP's mean charges of an element differed by 0.01 e in the median, and by about 0.3 e at most, in perchlorates, where our DFT code's match a calculation with all the electrons."}, "notes": ["Sites are numbered by element in the order of the structure's list, and are given only where an element's atoms differ by 0.05 e or more.", "A Bader charge is not an oxidation state: in a salt it's usually smaller, and in an alloy it also counts how the atoms share the space.", "Our own script averages the atoms' charges, and gives any maximum of the density on a bond between two like atoms of a non-metal or metalloid to those atoms.", "Electrons between the atoms, as in an electride, count as an atom's unless the density has a maximum there.", "The values leave out spin–orbit coupling."], "structure": {"cell": {"a": 5.752, "c": 8.937}, "sites": [["Ca", "1a", 0, 0, 0], ["Ca", "2d", "1/3", "2/3", 0.3908], ["Pt", "3e", 0.5, 0, 0], ["Pt", "6i", 0.1628, 0.8372, 0.7143], ["B", "2d", "1/3", "2/3", 0.849], ["As", "1b", 0, 0, 0.5]], "relaxed_in": "r²SCAN", "starting_structure": "a calculated one from the Alexandria database"}, "values": {"mean_charges_e": {"Ca": 1.44, "Pt": -0.56, "B": 0.28, "As": 0.12}, "charges_of_unlike_sites_e": {"Ca1": 1.38, "Ca2": 1.47, "Pt1": -0.41, "Pt2": -0.63}, "mean_basin_volumes_Å3": {"Ca": 12.5, "Pt": 21.3, "B": 5.5, "As": 16.0}}, "ground_state": {"method": "r²SCAN", "program": "our DFT code", "energy_above_hull_meV_per_atom": 99, "magnetic_order": "none"}, "run_times": {"this_property": ["Our DFT code, r²SCAN single point with Bader charges (15 atoms, 450 k-points): 50 s on 16 vCPUs (Intel Xeon)."]}}